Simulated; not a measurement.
{"formula": "KScS2", "space_group": "R-3m", "property": "electronic permittivity and Born charges", "method": {"name": "HSE06 perturbation theory, with the ions held, on the structure from r²SCAN", "program": "dft", "known_error": "In our tests of HSE06 on 19 crystals without moments, the electronic permittivity was typically 2% from the measured one, and at worst 35% too low."}, "notes": ["Those differ slightly, which adds to the error of any difference between the runs, and can by itself fail a check.", "The indices and the reflectance, at normal incidence, hold well below the gap and above the vibrations, and the polarisability is by Clausius and Mossotti's relation. A single permittivity is a mean over directions, and the single index and the reflectance follow from the mean electronic permittivity. The principal indices are listed lowest first, and the birefringence is their spread.", "Tensors have x along a and y in the plane of a and b, and a Born tensor is that of the atom at its site's listed position, with a row for each direction of the field.", "The structure's stability wasn't tested in HSE06.", "The remaining notes are on the crystal's structure and ground state.", "The gap in r²SCAN is typically 20 to 30% too narrow, by our tests."], "caution": "Some of these results are doubtful; see the notes after them.", "structure": {"cell": {"a": 3.827, "c": 21.758}, "sites": [["K", "3a", 0, 0, 0], ["Sc", "3b", 0, 0, 0.5], ["S", "6c", 0, 0, 0.231]], "relaxed_in": "r²SCAN", "starting_structure": "a measured one from the Crystallography Open Database"}, "values": {"electronic_permittivity": 4.79, "refractive_index": 2.19, "principal_refractive_indices": [1.981, 2.285, 2.285], "birefringence": 0.304, "reflectance_below_the_gap": 0.139, "electronic_polarisability_Å3_per_formula_unit": 12.3, "electronic_permittivity_tensor": [[5.22, 0, 0], [0, 5.22, 0], [0, 0, 3.93]], "born_charges_e": [{"site": "K", "mean": 1.27, "tensor": [[1.0, 0, 0], [0, 1.0, 0], [0, 0, 1.8]]}, {"site": "Sc", "mean": 3.35, "tensor": [[4.21, 0, 0], [0, 4.21, 0], [0, 0, 1.63]]}, {"site": "S", "mean": -2.31, "tensor": [[-2.61, 0, 0], [0, -2.61, 0], [0, 0, -1.71]]}]}, "ground_state": {"method": "r²SCAN", "program": "dft", "energy_above_hull_meV_per_atom": 0, "magnetic_order": "none"}, "notes_on_the_results": {"notes": ["The field's k-mesh was a little too coarse. So HSE06's response is corrected by two thirds of the change that r²SCAN shows from that mesh to a converged one, since HSE06's electronic permittivity changed by about that share in our tests. Uncorrected, the mean electronic permittivity is 4.68."]}, "run_times": {"this_property": ["HSE06 single point (4 atoms, 49 k-points): 4 s on 16 vCPUs (Intel Xeon).", "HSE06 DFPT permittivity and Born charges with their ground state (4 atoms, 49 k-points): 3.2 min on 16 vCPUs (Intel Xeon).", "r²SCAN DFPT permittivity and Born charges with their ground state (4 atoms, 49 k-points): 18 s on 4 vCPUs (AMD EPYC).", "r²SCAN DFPT permittivity and Born charges with their ground state (4 atoms, 196 k-points, further k-points of its own for the field's response): 28 s on 4 vCPUs (Intel Xeon).", "Together these used 55 vCPU-minutes."]}}